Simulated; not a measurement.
{"formula": "KInP2S7", "space_group": "C2", "property": "band gap", "method": {"name": "HSE06, without phonons or spin–orbit coupling, but for the values that name the coupling", "program": "dft", "known_error": "In our tests on 150 semiconductors to which it gave 1 to 4 eV, HSE06 missed the measured gap by 0.3 eV on average, and was up to about 1 eV too narrow in ionic ones."}, "notes": ["HSE06's band edges were sought on its k-mesh, at points where the ground state's bands lie at or near their edges, and where its own levels pointed to a narrower gap. So a place that symmetry doesn't fix is usually taken from those bands, and is only rough.", "Coordinates of k are in the reciprocal axes of the conventional cell."], "caution": "The crystal's structure or ground state is in some doubt; see the notes after the results.", "structure": {"cell": {"a": 8.742, "b": 9.997, "c": 6.258, "beta": 97.93}, "sites": [["K", "2a", 0, 0, 0], ["In", "2b", 0, 0.4073, 0.5], ["P", "4c", 0.1992, 0.7453, 0.5892], ["S", "2b", 0, 0.8699, 0.5], ["S", "4c", 0.1719, 0.368, 0.1992], ["S", "4c", 0.1457, 0.5831, 0.7572], ["S", "4c", 0.1978, 0.2179, 0.6754]], "relaxed_in": "r²SCAN+rVV10", "starting_structure": "a calculated one from the Alexandria database"}, "values": {"band_gap_eV": 3.17, "gap_type": "indirect", "valence_top_at": "near k = (0.29, 0, −0.49)", "conduction_bottom_at": "Γ", "least_direct_gap_eV": 3.21, "least_direct_gap_at": "Γ", "band_gap_with_spin_orbit_eV": 3.16}, "measured": ["The measured optical gap is 2.4 ± 0.1 eV, at room temperature, by diffuse reflectance, on a powder, taken here to be of the form with space group C2 (Cropek et al., Crystals, 2022).", "A measured optical gap includes the effect of vibrations, which usually narrow it, by as much as 1 eV in the widest gaps. The exciton's binding lowers it too, and only some calculations include that. It can lie above a calculated one where the gap is indirect or forbidden, or where it is read from a Tauc plot, which depends on the kind of transition that is assumed."], "ground_state": {"method": "r²SCAN+rVV10", "program": "dft", "energy_above_hull_meV_per_atom": 0, "band_gap_eV": 2.5, "magnetic_order": "none"}, "notes_on_the_results": {"notes": ["The gap with spin–orbit coupling is HSE06's, less the 0.01 eV that the coupling takes from the gap in r²SCAN on this structure.", "The remaining notes are on the crystal's structure and ground state.", "The crystal's relaxation moved far from the starting structure."]}, "run_times": {"this_property": ["HSE06 single point with band energies (11 atoms, 36 k-points, bands at 7 k-points): 14 s on 16 vCPUs (AMD EPYC).", "r²SCAN single point, 2 runs (11 atoms): 11 s (36 k-points) and 26 s (150 k-points) on 4 vCPUs (Intel Xeon).", "r²SCAN single point with band energies (11 atoms, 36 k-points, bands at 101 k-points): 12 s on 16 vCPUs (Intel Xeon).", "r²SCAN single point with band energies (11 atoms, 36 k-points, bands at 27 k-points): 27 s on 4 vCPUs (Intel Xeon).", "r²SCAN+SOC single point with band energies (11 atoms, 36 k-points, with a search for the band edges over many further k-points): 30 s on 16 vCPUs (Intel Xeon).", "Together these used 19 vCPU-minutes.", "Of these, the runs added for a study of the band edges with spin–orbit coupling (methods run: r²SCAN, r²SCAN+SOC) used 15 vCPU-minutes.", "A calculation may also rest on runs that weren't added for it."]}}